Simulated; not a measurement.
{"formula": "Na3CrF6", "space_group": "P2_1/c", "property": "magnetic ground state among collinear orders", "method": {"name": "r²SCAN+U (U = 1 eV on Cr)", "program": "dft", "known_error": "On oxides and halides with a U in our tests, it told rightly whether a magnet has a net moment or is an antiferromagnet in 158 of 184, missed measured ordered moments by 0.3 μB on average, and gave an order to 10 of 11 that really have none. Its competing phases and elements may have used one too. Put on one zero, their energies agreed within 0.13 meV per atom in nine of ten, but about one magnetic run in fifty ended in another state."}, "notes": ["The moments are spins alone, and a site's is that within a sphere whose radius is about 0.4 of its atom's shortest bond.", "In our tests on five chlorides and bromides, the gap in r²SCAN with a U was up to 1.5 eV too narrow. We have tested no fluoride, whose gap may be several eV too narrow."], "caution": "Some of these results are doubtful; see the notes after them.", "structure": {"cell": {"a": 5.43, "b": 5.697, "c": 9.495, "beta": 124.27}, "sites": [["Na", "2a", 0, 0, 0], ["Na", "4e", 0.2246, 0.0621, 0.7445], ["Cr", "2d", 0.5, 0, 0.5], ["F", "4e", 0.16, 0.1783, 0.4466], ["F", "4e", 0.2591, 0.7216, 0.4272], ["F", "4e", 0.3934, 0.0562, 0.2731]], "relaxed_in": "r²SCAN+U (U = 1 eV on Cr)", "starting_structure": "a measured one from the Crystallography Open Database"}, "values": {"magnetic_order": "ferromagnetic", "kind_of_order_is_decided_in_this_method": false, "net_moment_μB_per_formula_unit": 3.0, "magnetisation_T": 0.29, "site_moments_μB": {"Cr": 2.41}, "list_of_orders": [{"order": "parallel spins", "energy_meV_per_magnetic_atom": 0}, {"order": "spins opposed in none of the Cr–Cr pairs at 5.43 Å, half at 5.54 Å and none at 5.70 Å", "energy_meV_per_magnetic_atom": 0.1}, {"order": "spins opposed in all of the Cr–Cr pairs at 5.43 Å, all at 5.54 Å and none at 5.70 Å", "energy_meV_per_magnetic_atom": 0.1}, {"order": "spins opposed in all of the Cr–Cr pairs at 5.43 Å, half at 5.54 Å and none at 5.70 Å", "energy_meV_per_magnetic_atom": 0.1}]}, "ground_state": {"method": "r²SCAN+U", "program": "dft", "energy_above_hull_meV_per_atom": 0}, "notes_on_the_results": {"notes": ["By their coarse meshes of k-points, the list's energies can be several meV off.", "The lowest orders that were compared lie within 1 meV per magnetic atom of each other, so in this method the crystal would order only below about 10 K, if at all, unless other pairs of spins couple more strongly.", "The magnetic order is undecided, since the lowest states are too close to rank with confidence. One of them has opposed spins and no net moment, and the values are for another.", "This is the lowest state found from nine collinear starts. The list's distances and energies, per Cr, are from rougher runs with fewer k-points, on the structure relaxed from parallel spins. An order that turns over less often, as with two layers up and two down, lies closer to parallel spins, at +0.1 meV per Cr with the full k-points, but isn't counted as the best other state. The gap depends on the order: in r²SCAN+U and on the same k-points, another state, with opposed spins and no net moment, has a gap that is 0.07 eV wider. The list leaves out further states, from +0.1 up."]}}